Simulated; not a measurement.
{"formula": "LiInSi", "space_group": "F-43m", "property": "refractive index and optical absorption", "method": {"name": "r²SCAN by independent particles, moved to HSE06's gap, without excitons, local fields, phonons or spin–orbit coupling", "program": "dft", "known_error": "In our tests on 54 crystals with direct gaps over 1.2 eV, it missed the refractive index measured below the gap by 3% on average, while Abbe numbers were about a quarter too high, and absorption near the edge was often only half the measured."}, "caution": "Some of these results are doubtful; see the notes after them.", "structure": {"cell": {"a": 6.233}, "sites": [["Li", "4a", 0, 0, 0], ["In", "4b", 0.5, 0.5, 0.5], ["Si", "4c", 0.25, 0.25, 0.25]], "relaxed_in": "r²SCAN", "starting_structure": "a calculated one from the Alexandria database"}, "values": {"refractive_index_at_long_wavelengths": 4.07, "electronic_permittivity": 16.6, "refractive_index_at_589_nm": 5.25, "abbe_number": null, "onset_of_direct_absorption_at_1_per_μm_eV": 1.27, "onset_above_band_gap_eV": 0.74, "onset_of_direct_absorption_at_10_per_μm_eV": 1.6, "direct_absorption_at_589_nm_per_μm": 36, "efficiency_of_an_ideal_solar_cell_0.5_μm_thick_by_direct_absorption_percent": 8.8}, "ground_state": {"method": "r²SCAN", "program": "dft", "energy_above_hull_meV_per_atom": 37, "magnetic_order": "none"}, "notes_on_the_results": {"notes": ["Every transition is moved up by 0.20 eV, which makes the least direct gap 1.20 eV, as in HSE06. The band gap in HSE06 is 0.53 eV, and without phonons nothing is absorbed between the two.", "The transition across r²SCAN's least direct gap, at Γ, is allowed: its Kane energy 2|p|²/m is 14.23 eV, as a mean over polarisations. That is summed over the 3 transitions within about 0.03 eV of the lowest.", "Up to 8 eV, the mean ε₂, smoothed by 0.1 eV, has a peak of 35 at 3.7 eV.", "Light of 589 nm lies above the direct gap, so the index there is the real part of a complex one, which we haven't tested and which can change fast with the wavelength. The index doesn't rise from 656 nm to 486, where it is 5.32 and 4.42, so it has no Abbe number.", "Sunlight (AM1.5G) offers 65.7 mA/cm² above the band gap of 0.53 eV, of which a film 500 nm thick on a mirror, with no reflection at its front, absorbs 37.3 by direct transitions. With only the radiative loss of a perfect absorber with that gap, a film's efficiency would be 8.8%. With so indirect a gap a real film also absorbs with a phonon's help, as silicon does, and could be far more efficient.", "The onsets share the error of HSE06's gap. In our tests on 27 semiconductors to which it gave under 1 eV, HSE06 missed the measured gap by 0.2 eV on average.", "The remaining notes are on the crystal's structure and ground state.", "In r²SCAN, a gap as narrow as this crystal's is often half the real one, or less."]}, "run_times": {"this_property": ["HSE06 single point with band energies (3 atoms, 6×6×6 k-mesh, bands at 1 k-point): 8 s on 16 vCPUs (Intel Xeon).", "r²SCAN single point with independent-particle optics (3 atoms, 8×8×8 k-mesh, 23 bands, k·p interpolation between the k-points): 11 s on 4 vCPUs (Intel Xeon).", "r²SCAN single point with independent-particle optics (3 atoms, 8×8×8 k-mesh, 1 k-point for the optics, 6 empty bands): 6 s on 4 vCPUs (Intel Xeon).", "Together these used 3.3 vCPU-minutes."]}}